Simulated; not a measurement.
{"formula": "NaEu2Se3", "space_group": "Immm", "property": "magnetic ground state among collinear orders", "method": {"name": "r²SCAN+rVV10", "program": "dft", "known_error": "On compounds whose moments are Eu's in our tests, it told rightly whether a magnet has a net moment or is an antiferromagnet in 40 of 65, gave a net moment to 25 of the 51 antiferromagnets, and gave moments to all 6 that have no magnetic order. Its competing phases and elements may have used any of our builds. Put on one zero, their energies agreed within 0.13 meV per atom in nine of ten, but about one magnetic run in fifty ended in another state."}, "notes": ["The moments are spins alone, and a site's is that within a sphere whose radius is about 0.4 of its atom's shortest bond.", "A label such as Se1 counts that element's sites, in the structure's order.", "The polarisation is averaged over about 0.1 eV.", "r²SCAN can make the volume of a compound of divalent Eu 5% too small."], "caution": "Some of these results are doubtful; see the notes after them.", "structure": {"cell": {"a": 4.264, "b": 5.967, "c": 12.725}, "sites": [["Na", "2a", 0, 0, 0], ["Eu", "4i", 0, 0, 0.3355], ["Se", "2d", 0.5, 0, 0.5], ["Se", "4j", 0.5, 0, 0.174]], "relaxed_in": "r²SCAN+rVV10", "starting_structure": "a calculated one, made by putting other elements into a structure from the Materials Project or the Crystallography Open Database and relaxing it with the learned potential PET-OMat"}, "values": {"magnetic_order": "ferromagnetic", "kind_of_order_is_decided_in_this_method": true, "net_moment_μB_per_formula_unit": 13.0, "magnetisation_T": 0.94, "site_moments_μB": {"Eu": 6.53, "Se1": -0.09, "Se2": -0.09}, "spin_polarisation_at_fermi_level_percent": 100, "whole_band_gap_of_the_insulating_spin_eV": 2.62, "list_of_orders": [{"order": "parallel spins", "energy_meV_per_magnetic_atom": 0}, {"order": "spins opposed in none of the Eu–Eu pairs at 4.19 Å, 1/3 at 4.26 Å, half at 5.97 Å and half at 7.29 Å", "energy_meV_per_magnetic_atom": 8.7}, {"order": "spins opposed in none of the Eu–Eu pairs at 4.19 Å, 1/3 at 4.26 Å, half at 5.97 Å and all at 7.29 Å", "energy_meV_per_magnetic_atom": 10.0}, {"order": "spins opposed in all of the Eu–Eu pairs at 4.19 Å, 1/3 at 4.26 Å, all at 5.97 Å and none at 7.29 Å", "energy_meV_per_magnetic_atom": 15.1}]}, "ground_state": {"method": "r²SCAN+rVV10", "program": "dft", "energy_above_hull_meV_per_atom": 0}, "notes_on_the_results": {"notes": ["By their coarse meshes of k-points, the list's energies can be several meV off.", "The pairs that Se bridges at over 140° are Eu–Se–Eu at 5.97 Å (175 to 180°).", "This is the lowest state found from 11 collinear starts. The list's distances and energies, per Eu, are from rougher runs with fewer k-points, on the structure relaxed from parallel spins. With the two compared states relaxed and with the full k-points, the best other state of short period (spins opposed in none of the pairs at 4.19 Å, 1/3 at 4.26 Å, half at 5.97 Å and all at 7.29 Å) lies 9.4 meV per Eu higher. An order that turns over less often, as with two layers up and two down, or unevenly, as with one spin in four, lies closer to parallel spins, at +8.5 meV per Eu with the full k-points, but isn't counted as the best other state. The list leaves out further states, from +15.8 up.", "It is a half-metal, with its gap in the minority spin. r²SCAN puts europium's filled 4f states too high, which often closes a gap, and then makes its magnetic order and spin polarisation unreliable. In that functional the crystal's electrons nearly fill whole bands, so the real one may well be a semiconductor.", "r²SCAN+rVV10 can choose the wrong magnetic order in a metal."]}}